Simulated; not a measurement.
{"formula": "LiTlHfCl6", "space_group": "P-31c", "property": "orbital make-up of the electronic states", "method": {"name": "r²SCAN+rVV10, with Löwdin's projections of the states", "program": "our DFT code", "known_error": "In our tests on 61 crystals, our DFT code and VASP agreed within 0.05 eV on a centre and 1 point on a share nine times in ten, but another choice of orbitals often changes a share by 10 to 60% of itself, and typically moves a centre by 0.1 eV, or by 0.3 for an early metal's d and 0.7 for a metal's p."}, "notes": ["Our DFT code projects the states on free atoms' orbitals, made orthogonal by Löwdin's method, and our own script averages over energy, so counts and shares are approximate.", "A shell's centre is the mean energy of the middle 80% of its filled states, over all its element's atoms, and its marks are the means around their 10% and 90% points. Its count includes its share of the bonds, so a formally empty shell has one too.", "Energies are from the valence-band top, and states are counted down to −17 eV. A shell may have gaps between its marks, so its centre is a mean and needn't be a level. Weight in a distant band can pull a mark far out, and the centre too.", "The shares of the highest filled and the lowest empty state are means over any states that are degenerate with them. Those within 0.3 eV can differ, since a flatter band nearby can outweigh that state.", "The rest of the states lies in shells that aren't named, such as most elements' outer s, or in no orbital, as between the atoms. Most metals' empty p shells aren't projected on, so their neighbours' counts and shares take in part of that weight.", "These states are calculated without spin–orbit coupling, which would split Hf 5d and Tl 6p.", "The remaining notes are on the crystal's structure and ground state.", "The gap of a halide in r²SCAN+rVV10 is typically 25 to 35% too narrow, by our tests.", "With spin–orbit coupling a gap in r²SCAN+rVV10 is usually too narrow, so it needn't be nearer the real one than the gap without."], "values": {"filled_shells": {"Tl 6s": {"electrons_per_atom": 2.0, "centre_eV": -2.81, "lower_mark_eV": -4.6, "upper_mark_eV": -0.4}, "Tl 6p": {"electrons_per_atom": 0.7, "centre_eV": null, "lower_mark_eV": null, "upper_mark_eV": -1.5}, "Hf 5d": {"electrons_per_atom": 2.4, "centre_eV": null, "lower_mark_eV": null, "upper_mark_eV": -2.1}, "Cl 3p": {"electrons_per_atom": 5.4, "centre_eV": -2.15, "lower_mark_eV": -3.6, "upper_mark_eV": -1.0}}, "shares_within_0.3_eV_of_the_valence_band_top_percent": {"Cl 3p": 65, "Tl 6s": 32, "Hf 5d": 1, "the rest": 2}, "shares_within_0.3_eV_of_the_conduction_band_bottom_percent": {"Hf 5d": 71, "Cl 3p": 13, "Tl 6p": 10, "the rest": 6}, "shares_of_the_highest_filled_state_percent": {"Cl 3p": 65, "Tl 6s": 33, "the rest": 1}, "shares_of_the_lowest_empty_state_percent": {"Hf 5d": 70, "Tl 6p": 16, "Cl 3p": 8, "the rest": 6}}, "structure": {"cell": {"a": 6.511, "c": 13.656}, "sites": [["Li", "2c", "1/3", "2/3", 0.25], ["Tl", "2b", 0, 0, 0], ["Hf", "2d", "2/3", "1/3", 0.25], ["Cl", "12i", 0.0101, 0.3784, 0.6458]], "relaxed_in": "r²SCAN+rVV10", "starting_structure": "a calculated one from the Alexandria database"}, "ground_state": {"method": "r²SCAN+rVV10", "program": "our DFT code", "energy_above_hull_meV_per_atom": 35, "magnetic_order": "none"}, "notes_on_the_results": {"notes": ["Part of Tl 6p lies far down, among the s bands, which pull its lower mark down to −14.4 eV, and can pull its centre too, which comes out at −5.33 eV, so neither is given as a value.", "Part of Hf 5d lies far down, among the s bands, which pull its lower mark down to −14.3 eV, and can pull its centre too, which comes out at −4.26 eV, so neither is given as a value."]}, "run_times": {"this_property": ["Our DFT code, r²SCAN+rVV10 single point with density of states (18 atoms, 75 k-points, 400-point k-mesh for the density of states): 37 s on 16 vCPUs (Intel Xeon)."]}}